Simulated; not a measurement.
{"formula": "Ag2InAsS4", "space_group": "P1", "property": "relaxed structure and formation energy", "method": {"name": "r²SCAN", "program": "dft", "known_error": "On compounds other than oxides and halides in our tests, it missed measured formation enthalpies by 0.06 eV per atom and volumes by 1.6% on average. Its competing phases and elements may have used any of our builds. Put on one zero, their energies agreed within 0.13 meV per atom in nine of ten, but about one magnetic run in fifty ended in another state."}, "notes": ["A learned potential took the relaxation's first steps, and DFT finished it. No distortion of lower symmetry was looked for, except any that an order of spins or orbitals brings, so the crystal may be unstable against one.", "The hull is built from a list of measured and predicted phases of these elements, in the same method. Most of those were relaxed by a learned potential and then loosely by DFT, which in a few left the potential's cell as it was.", "In our tests the cohesive energies of 22 transition metals missed by 0.4 eV per atom on average, and a compound carries its elements' errors in proportion.", "A label such as Ag1 counts that element's sites, in the structure's order.", "Our list of phases has no other structure of this formula, so none was compared.", "r²SCAN puts Cu's and Ag's filled d levels too high, so such a compound's gap is typically 0.6 to 1.1 eV too narrow, and can close."], "caution": "Some of these results are doubtful; see the notes after them.", "structure": {"cell": {"a": 4.104, "b": 6.75, "c": 6.445, "alpha": 82.16, "beta": 72.65, "gamma": 92.71}, "sites": [["Ag", "1a", 0, 0, 0], ["Ag", "1a", 0.2006, 0.7935, 0.5744], ["In", "1a", 0.501, 0.4928, 0.0589], ["As", "1a", 0.7913, 0.2636, 0.5277], ["S", "1a", 0.2399, 0.1362, 0.2927], ["S", "1a", 0.5733, 0.8304, 0.8388], ["S", "1a", 0.8697, 0.5737, 0.3101], ["S", "1a", 1.0244, 0.3683, 0.7815]], "relaxed_in": "r²SCAN", "before_relaxation": {"source": "a calculated one from the Alexandria database", "space_group": "P1", "cell": {"a": 5.201, "b": 6.259, "c": 6.799, "alpha": 71.32, "beta": 67.59, "gamma": 89.26}, "sites": [["Ag", "1a", 0, 0, 0], ["Ag", "1a", 0.2286, 0.7068, 0.5277], ["In", "1a", 0.4629, 0.4678, 0.0367], ["As", "1a", 0.6901, 0.2351, 0.5142], ["S", "1a", 0.1027, 0.1191, 0.2978], ["S", "1a", 0.3954, 0.8195, 0.7878], ["S", "1a", 0.6796, 0.6015, 0.2574], ["S", "1a", 0.8635, 0.3411, 0.7449]]}}, "values": {"formation_energy_eV_per_atom": -0.31, "energy_above_hull_meV_per_atom": 67, "cohesive_energy_eV_per_atom": 3.16, "band_gap_eV": 0.92, "gap_is_direct": false, "least_direct_gap_eV": 1.01, "density_g_per_cm3": 5.27, "volume_Å3_per_atom": 21.01, "magnetic_order": "none", "dimensions_of_bonding": 3, "is_polar": true, "nearest_neighbours_Å": {"As–S": 2.29, "In–S": 2.47, "Ag–S": 2.58}, "neighbours": {"Ag1": "6 S (4 at 2.58 to 2.67 and 2 at 3.19 to 3.37 Å) and 1 Ag at 3.15 Å [AgS₆ octahedron, uneven bonds, angles 77 to 111°]", "Ag2": "6 S at 2.63 to 3.31 Å and 1 Ag at 3.15 Å [AgS₆ octahedron, uneven bonds, angles 70 to 112°]", "In": "6 S (5 at 2.47 to 2.74 and 1 at 3.17 Å)", "As": "3 S (1 at 2.29, 1 at 2.30 and 1 at 2.31 Å) [AsS₃ trigonal pyramid]", "S1": "1 As at 2.29 Å, 3 Ag (1 at 2.62, 1 at 2.71 and 1 at 3.37 Å) and 1 In at 2.65 Å", "S2": "1 In at 2.47 Å and 4 Ag at 2.58 to 2.67 Å", "S3": "1 As at 2.31 Å, 2 In at 2.61 and 2.74 Å and 3 Ag (1 at 2.97, 1 at 3.19 and 1 at 3.31 Å)", "S4": "1 As at 2.30 Å, 2 In at 2.61 and 3.17 Å and 2 Ag at 2.67 and 2.95 Å"}, "shortest_distances_of_other_pairs_Å": {"Ag–As": 3.66, "Ag–In": 3.81}, "lowest_mixture_of_other_formulas": [{"formula": "AgAsS2", "space_group": "R-3", "share_of_atoms": 0.5, "formation_energy_eV_per_atom": -0.177, "structure_is_from": "the Materials Project"}, {"formula": "AgInS2", "space_group": "I-42d", "share_of_atoms": 0.5, "formation_energy_eV_per_atom": -0.576, "structure_is_from": "the Materials Project"}], "energy_above_that_mixture_meV_per_atom": 67}, "notes_on_the_results": {"notes": ["The crystal's relaxation moved far from the starting structure.", "Through its 6 S, Ag1 shares edges with 5 Ag and 4 In, and corners with 3 Ag (Ag–S–Ag 158 to 166°) and 4 As. Through its 6 S, Ag2 shares edges with 5 Ag, 3 In and 1 As, and corners with 3 Ag (Ag–S–Ag 158 to 166°), 3 In and 2 As. Through its 6 S, In shares edges with 7 Ag, 2 In and 1 As, and corners with 3 Ag and 3 As. Through its 3 S, As shares edges with 1 Ag and 1 In, and corners with 6 Ag and 3 In.", "The formation energy is relative to fcc Ag, tetragonal In, black As (not its usual form) and orthorhombic S₈.", "No moments survive from a start with parallel spins.", "The band gap is indirect, from the zone-boundary point k = (0, 0.5, 0.5) to a point near k = (0.15, 0.27, 0.49). The least direct gap lies at the zone-boundary point k = (0, 0.5, 0.5). Here k is in the reciprocal axes of the conventional cell."]}, "run_times": {"relaxation_and_ground_state": ["The learned potential PET-MAD, first guess at the structure, which DFT may not use (8 atoms): 14 s on 4 vCPUs (AMD EPYC).", "r²SCAN single point (8 atoms, 60 k-points, spin-polarised): 21 s on 4 vCPUs (AMD EPYC).", "r²SCAN single point (8 atoms, 264 k-points): 11 s on 16 vCPUs (AMD EPYC).", "r²SCAN relaxation, 2 runs (8 atoms): 10 s (112 k-points, 3 steps) and 23 s (60 k-points, 16 steps) on 16 vCPUs (AMD EPYC).", "r²SCAN single point with band energies, 2 runs (8 atoms, 160 k-points): 11 s (bands at 61 k-points) and 15 s (bands at 415 k-points) on 16 vCPUs (AMD EPYC).", "r²SCAN single point with band energies (8 atoms, 160 k-points, bands at 15 k-points): 22 s on 4 vCPUs (AMD EPYC).", "Together these used 22 vCPU-minutes."]}}